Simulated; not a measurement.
{"subject": "Diffusion of one Fe adatom on Co(0001)", "series": ["Adatoms on Co(0001), in which the adatom changes", "Fe adatoms on metals' close-packed faces, in which the substrate's metal changes"], "substrate": "The cell has Co₆₄ and one adatom, in 10.06 × 10.06 Å at 60°, and is 22.0 Å high. It was cut from the hcp crystal (a = 2.516 Å in RPBE, and r²SCAN+rVV10's c/a of 1.626), with close-packed rows along x, and its lowest 32 atoms are held. In RPBE the slab's moments of over 0.3 μB are all parallel. The clean slab was relaxed in each semilocal method, also from one random shake, which found nothing lower by over 0.02 eV. No other reconstruction was tried, whatever the real face does.", "method": {"RPBE": "Plane-wave PAW in the DFT code, with a cutoff of 420 eV (the middle of a smooth one), 3 × 3 k-points centred on Γ, Gaussian smearing of 0.15 eV extrapolated to zero, and a dipole correction. Spin is collinear, with a free moment. Each site and saddle is converged to 0.03 eV/Å on DFT's own forces, and each saddle's DFT curvature along its path is negative or nearly zero, unless a doubt says otherwise. Forces had an SCF tolerance of 1e-6 eV an atom, which is looser than the default. Each energy had the default, and the program's search for lower electronic states. In a magnetic slab that search keeps the order of the slab's moments.", "r²SCAN+rVV10": "Converged in the same way at its own lattice constant (-2.1%), with a cutoff of 510 eV. Its points began at RPBE's, and it had no search of its own for other sites or paths.", "search": "The learned potential PET-OMat-S v1.0.0, corrected to this case's 11 RPBE points, proposed the structures. From 6 unlike places it found 2 sites and traced 2 paths between sites, and 4 exchanges with one surface atom, of which DFT followed the lowest if it came within about 0.6 eV of the hops. Every energy here is DFT's, but which sites a saddle joins, and the stability of each point in other directions, rest on that corrected potential. An exchange that DFT didn't follow can still end far below the adatom's lowest site.", "left_out": "The energies have no zero-point or thermal part, and no spin–orbit coupling. The cell is neutral, and the surface has no defects but those named."}, "known_errors": ["Against 87 measured barriers on flat faces, mostly of metals, r²SCAN+rVV10's median error is 26% (0.08 eV), more often too high than too low, which misses our mark of 20%. Between cases that share an adatom or a substrate and differ by over 0.1 eV, it has the right order in 169 of 186 pairs, with a mean error of 47% of the mean difference. The measurements have errors too, and those of different laboratories sometimes differ severalfold. On the 67 that all three have, the median errors are 25% in r²SCAN+rVV10, 26% in PBEsol and 19% in RPBE.", "Against 26 measured adsorption energies of metal atoms, nearly all on metals, r²SCAN+rVV10's median error is 26% (0.53 eV; always guessing the measured median gives 15%), and it binds too strongly in 21. That misses our mark of 10%.", "A harder search from other starts, begun on another potential, was made for 24 random cases of this sort. It changed none of 31 barriers by over 0.03 eV, and 2 more had a value in only one of the searches. Rearranged structures are only met by chance, and it met one over 0.1 eV below the usual search's lowest in 1 of those cases. In one its lowest site was 1.6 eV (20%) higher.", "In 15 random cases on flat metals, two more layers with a finer k-mesh and more vacuum changed barriers by a mean of 0.01 eV (2% of their mean size) and at most 0.03 eV, and adsorption energies by a mean of 0.04 eV (1% or less of their mean size) and at most 0.14 eV. In 1 case the larger cell gave no barrier. In one more the two cells' lowest sites were unlike structures, 2.8 eV apart.", "In 11 random cases on flat metals, a wider cell changed barriers by a mean of 0.01 eV (3% of their mean size) and at most 0.07 eV, and adsorption energies by a mean of 0.04 eV (1% of their mean size) and at most 0.11 eV. In one more the two cells' lowest sites were unlike structures, 1.1 eV apart."], "meanings": "An adsorption energy is from the clean slab and the free atom, and is negative where the atom binds. A barrier for hopping is the highest saddle on the lowest route that was found from the adatom's lowest site to a copy of it, less that site's energy. A structure counts as rearranged, and not as a site, if an atom of the slab has left its place, or if the adatom lies over 2 Å below where it would touch the slab from above (by covalent radii).", "energies_eV": {"barrier for hopping, in the easiest direction": {"RPBE": 0.132, "r²SCAN+rVV10": 0.107}, "adsorption energy": {"RPBE": -3.428, "r²SCAN+rVV10": -4.087}}, "rates_per_second": {"about": "At 25, 100, 250 and 400 °C, for crossing one copy of that saddle from the site that its barrier counts from, by transition-state theory with no tunnelling or recrossing. Every method takes RPBE's prefactors, which treat the adatom alone, on a held slab, as a quantum harmonic oscillator. The prefactors haven't been checked against measurements, and an error of 0.1 eV in a barrier changes a rate 49-fold at 25 °C and 5.6-fold at 400 °C.", "hopping, in the easiest direction": {"prefactor": "2.4e12, 2.4e12, 2.4e12, 2.4e12 (from vibrations of 3.1, 3.1 and 6.7 THz at the site, and 4.1 and 6.7 THz across the saddle)", "RPBE": "1.4e10, 3.9e10, 1.3e11, 2.4e11", "r²SCAN+rVV10": "3.7e10, 8.6e10, 2.2e11, 3.8e11"}}, "routes_in_RPBE": {"barrier for hopping, in the easiest direction": "Routes of this height span the whole plane. On the corrected potential one of them has 2 moves, of 1.5 and 1.5 Å, and advances by (-2.5, 0.0) Å."}, "sites_and_saddles_in_RPBE": {"lowest site": {"place": "an hcp hollow (above an atom of the second layer)", "nearest_neighbours_A": "3 Co at 2.32", "height_over_the_clean_slab's_outermost_atom_A": 1.79, "most_displaced_atom_of_the_slab": "Co, by 0.05 Å", "adatom's_Bader_charge_e": 0.25, "adatom's_Hirshfeld_moment_muB_along_the_top_layer's": 3.24, "change_in_the_work_function_eV": -0.53, "atoms_around_the_adatom_A": "Fe 0.00 0.00 0.00; Co -1.30 -0.75 -1.77; Co 0.00 1.50 -1.77; Co 1.30 -0.75 -1.77; Co -2.50 1.44 -1.77; Co 2.50 1.44 -1.77; Co 0.00 -2.89 -1.77; Co 0.00 0.00 -3.75"}, "saddle of the hop": {"energy_over_the_lowest_site_eV": 0.132, "place": "a bridge", "nearest_neighbours_A": "2 Co at 2.26, 1 Co at 2.65", "height_over_the_clean_slab's_outermost_atom_A": 1.79, "most_displaced_atom_of_the_slab": "Co, by 0.10 Å", "adatom's_Bader_charge_e": 0.24, "adatom's_Hirshfeld_moment_muB_along_the_top_layer's": 3.23, "change_in_the_work_function_eV": -0.54, "adatom's_rough_share_of_the_motion_along_the_path": 0.95, "atoms_around_the_adatom_A": "Fe 0.00 0.00 0.00; Co 0.76 1.10 -1.82; Co -0.58 -1.21 -1.82; Co -1.76 1.02 -1.70; Co 1.94 -1.12 -1.71; Co -0.55 3.22 -1.79; Co -3.06 -1.14 -1.79; Co 3.23 1.04 -1.79; Co 0.71 -3.32 -1.79; Co 0.72 -0.41 -3.76; Co 1.98 3.23 -1.80; Co -1.81 -3.33 -1.80; Co -0.56 1.77 -3.77; Co -1.81 -0.40 -3.77"}, "other site 1": {"energy_over_the_lowest_site_eV": 0.08, "place": "an fcc hollow (above no atom of the second layer)", "nearest_neighbours_A": "3 Co at 2.33", "height_over_the_clean_slab's_outermost_atom_A": 1.81, "most_displaced_atom_of_the_slab": "Co, by 0.04 Å", "adatom's_Bader_charge_e": 0.25, "adatom's_Hirshfeld_moment_muB_along_the_top_layer's": 3.25, "change_in_the_work_function_eV": -0.55, "atoms_around_the_adatom_A": "Fe 0.00 0.00 0.00; Co 1.29 0.74 -1.80; Co -1.29 0.74 -1.80; Co 0.00 -1.49 -1.80; Co 2.51 -1.45 -1.78; Co 0.00 2.90 -1.79; Co -2.51 -1.45 -1.79; Co 1.26 -0.73 -3.78; Co 0.00 1.45 -3.78; Co -1.26 -0.73 -3.78"}}, "clean_surface": {"work_function_eV": {"RPBE": 4.75, "r²SCAN+rVV10": 5.11}, "top_layer's_d_band_centre_from_the_Fermi_level_eV": {"RPBE": {"Co": -1.36}}, "largest_Hirshfeld_moment_of_an_atom_muB": {"RPBE": 1.77, "r²SCAN+rVV10": 1.87}}, "free_atom": {"moment_muB": {"RPBE": 4.0, "r²SCAN+rVV10": 4.0}}, "run_times": ["r²SCAN+rVV10 relaxation of a bulk metal in the DFT code (2 atoms): 14 s on 8 vCPUs (AMD EPYC).", "r²SCAN+rVV10 relaxation of a clean slab (64 atoms): 1,000 s on 16 vCPUs (AMD EPYC).", "RPBE relaxation of a bulk metal in the DFT code (2 atoms): 13 s on 8 vCPUs (AMD EPYC).", "RPBE relaxation of a clean slab, 2 runs (64 atoms): 28 to 134 s each on 16 vCPUs (AMD EPYC).", "search for sites and paths on the learned potential PET-OMat-S v1.0.0 (65 atoms): 140 s on 8 vCPUs (AMD EPYC).", "RPBE single points that steer the search in the DFT code, 3 runs (65 atoms): 91 to 162 s each on 16 vCPUs (AMD EPYC, Intel Xeon).", "search for sites and paths on the learned potential PET-OMat-S v1.0.0, corrected to the DFT points so far, 2 runs (65 atoms): 115 to 129 s each on 8 vCPUs (AMD EPYC, Intel Xeon).", "RPBE points that settle a minimum, and its search for lower states, in the DFT code, 2 runs (65 atoms): 175 to 214 s each on 16 vCPUs (AMD EPYC, Intel Xeon).", "RPBE points that settle a saddle, and its search for lower states, in the DFT code (65 atoms): 258 s on 16 vCPUs (AMD EPYC).", "RPBE single point of a clean slab, with the search for lower states, in the DFT code (64 atoms): 142 s on 16 vCPUs (AMD EPYC).", "RPBE states of a free atom in the DFT code (1 atoms): 76 s on 8 vCPUs (AMD EPYC).", "RPBE single points for the adatom's vibrations in the DFT code, 2 runs (65 atoms): 280 to 455 s each on 16 vCPUs (AMD EPYC, Intel Xeon).", "r²SCAN+rVV10 single point of a clean slab, with the search for lower states, in the DFT code (64 atoms): 250 s on 16 vCPUs (AMD EPYC).", "r²SCAN+rVV10 states of a free atom in the DFT code (1 atoms): 74 s on 8 vCPUs (AMD EPYC).", "r²SCAN+rVV10 points that settle a minimum, and its search for lower states, in the DFT code, 2 runs (65 atoms): 411 to 670 s each on 16 vCPUs (Intel Xeon, Intel Xeon 6975P-C).", "r²SCAN+rVV10 points that settle a saddle, and its search for lower states, in the DFT code (65 atoms): 842 s on 16 vCPUs (Intel Xeon)."]}